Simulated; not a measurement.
{"formula": "Na3PdRh3O8", "space_group": "R-3m", "property": "electric field gradients and quadrupole couplings", "method": {"name": "r²SCAN", "program": "dft", "known_error": "In our tests on 74 crystals, 83 quadrupole couplings of various elements lay typically 10% from the measured ones, and within 25% four times in five, though small ones can be far off."}, "notes": ["The gradients are for atoms at rest. Vzz is the tensor's principal value of largest size. A coupling is the size of eQVzz/h, for the isotope's tabulated quadrupole moment Q (Stone, IAEA, INDC(NDS)-0833, 2021). A site's number counts its element's sites in the structure's order."], "caution": "Some of these results are doubtful; see the notes after them.", "values": {"sites": {"Na": {"Vzz_1e21_V_per_m2": -0.55, "asymmetry": 0.84, "Vzz_axis": "at 43° to its shortest bond (to O)", "isotope": "23Na", "quadrupole_coupling_size_MHz": 1.38, "highest_NQR_line_MHz": 0.766}, "Pd": {"Vzz_1e21_V_per_m2": null}, "Rh": {"Vzz_1e21_V_per_m2": -1.52, "asymmetry": 0.84}, "O1": {"Vzz_1e21_V_per_m2": -3.71, "asymmetry": 0.0, "isotope": "17O", "quadrupole_coupling_size_MHz": 2.29, "highest_NQR_line_MHz": 0.688}, "O2": {"Vzz_1e21_V_per_m2": -5.08, "asymmetry": 0.92, "isotope": "17O", "quadrupole_coupling_size_MHz": 3.14, "highest_NQR_line_MHz": 0.842}}}, "structure": {"cell": {"a": 6.157, "c": 15.718}, "sites": [["Na", "9d", 0.5, 0, 0.5], ["Pd", "3a", 0, 0, 0], ["Rh", "9e", 0.5, 0, 0], ["O", "6c", 0, 0, 0.2665], ["O", "18h", 0.1646, 0.8354, 0.0649]], "relaxed_in": "r²SCAN", "starting_structure": "a calculated one from the Alexandria database"}, "ground_state": {"method": "r²SCAN", "program": "dft", "energy_above_hull_meV_per_atom": 14, "magnetic_order": "none"}, "notes_on_the_results": {"notes": ["In 10²¹ V/m², Vzz comes out as +1.72 (asymmetry 0.00) at Pd. That isn't given as a value, since it's what is left of large parts that cancel, on which our codes have disagreed.", "Where the asymmetry is near 1, Vzz's sign and axis say little.", "The remaining notes are on the crystal's structure and ground state.", "In our tests on compounds of Rh, Ir, Pd, Pt or Au with oxygen or a halogen, so narrow a gap in r²SCAN was typically 45 to 65% narrower than HSE06's, which may itself be too wide."]}, "run_times": {"this_property": ["r²SCAN single point with electric field gradients (15 atoms, 6×6×6 k-mesh): 15 s on 4 vCPUs (Intel Xeon)."]}}